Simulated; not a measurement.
{"formula": "C22H14", "space_group": "P2_1", "property": "point defect", "of": {"defect": "N on C's site", "site": ["C", "2a", 0.3959, 0.4555, 0.585]}, "method": {"name": "r²SCAN+rVV10 supercell at one k-point, searched from several starting structures in PBEsol, corrected for its size, and set against HSE06's band edges", "program": "VASP 6.6.1, with our DFT code for the band edges and the permittivity, and pydefect 0.10.1 for the correction"}, "notes": ["The remaining notes are on the crystal's structure and ground state.", "In a crystal of molecules, the gap in r²SCAN+rVV10 was typically 35 to 45% narrower than by G₀W₀ in our tests."], "caution": "Some of these results are doubtful; see the notes after them.", "values": {"host_band_gap_eV": 2.96, "stable_charges": [1, 0], "transition_levels": [{"charges": "+1/0", "above_valence_band_eV": 1.19, "below_conduction_band_eV": 1.77}], "formation_energy_with_fermi_level_at_valence_band_top_eV": {"+1": 0.21, "0": 1.4}, "formation_energy_with_fermi_level_in_mid_gap_eV": 1.4, "growth_for_these_energies": {"chemical_potentials_from_elements_at_0_K_eV": {"N": -1.03, "C": 0.0}, "in_equilibrium_with": ["the phases into which the crystal would decompose, in its place", "elemental C", "N₂ gas at 1000 K and 1 bar", "solid CH₄ from the Materials Project"]}, "unpaired_electrons": {"+1": 0, "0": 1}, "capture_of_a_carrier": {"charge_before": 1, "captures": "electron", "zero_phonon_line_eV": 1.77, "relaxation_energy_eV": 0.13, "mean_phonon_energy_meV": 162, "huang_rhys_factor": 0.8, "classical_barrier_to_nonradiative_capture_eV": 5.04, "emission_peak_if_radiative_eV": 1.64, "emission_width_at_300_K_eV": 0.35}}, "structure": {"cell": {"a": 8.33, "b": 5.948, "c": 13.329, "beta": 89.36}, "sites": [["C", "2a", -0.0002, 0.0104, 0.1569], ["C", "2a", 0.0381, 1.0091, 0.2573], ["C", "2a", 0.0534, 0.8377, 0.0931], ["C", "2a", 0.1269, 1, 0.4712], ["C", "2a", 0.1291, 0.8336, 0.2991], ["C", "2a", 0.1419, 0.6631, 0.1317], ["C", "2a", 0.1702, 0.9957, 0.5698], ["C", "2a", 0.1718, 0.8265, 0.4039], ["C", "2a", 0.1796, 0.656, 0.2345], ["C", "2a", 0.2604, 0.6423, 0.4414], ["C", "2a", 0.2614, 0.817, 0.6099], ["C", "2a", 0.2682, 0.4741, 0.275], ["C", "2a", 0.2682, 0.9846, 0.783], ["C", "2a", 0.3064, 0.467, 0.374], ["C", "2a", 0.3051, 0.6372, 0.5454], ["C", "2a", 0.3082, 0.8129, 0.7141], ["C", "2a", 0.3156, 0.9729, 0.8818], ["C", "2a", 0.3959, 0.4555, 0.585], ["C", "2a", 0.3982, 0.6267, 0.7498], ["C", "2a", 0.4047, 0.7885, 0.9163], ["C", "2a", 0.4408, 0.4507, 0.6827], ["C", "2a", 0.4451, 0.6184, 0.8509], ["H", "2a", -0.0033, 0.1464, 0.3039], ["H", "2a", 0.025, 0.8423, 0.014], ["H", "2a", 0.0728, 0.6465, 0.8721], ["H", "2a", 0.0577, 0.1419, 0.4449], ["H", "2a", 0.1334, 0.1338, 0.6176], ["H", "2a", 0.1845, 0.5275, 0.0838], ["H", "2a", 0.199, 0.129, 0.7595], ["H", "2a", 0.2818, 0.1067, 0.9332], ["H", "2a", 0.3059, 0.3397, 0.2252], ["H", "2a", 0.3739, 0.3242, 0.4008], ["H", "2a", 0.4307, 0.3171, 0.5371], ["H", "2a", 0.4403, 0.7789, 0.9942], ["H", "2a", 0.4847, 0.975, 0.1249], ["H", "2a", 0.4904, 0.8101, 0.2889]], "relaxed_in": "r²SCAN+rVV10", "starting_structure": "a measured one from the Crystallography Open Database"}, "ground_state": {"method": "r²SCAN+rVV10", "program": "our DFT code", "energy_above_hull_meV_per_atom": 135, "magnetic_order": "none"}, "notes_on_the_results": {"notes": ["Charges from +1 to −1 were calculated, in a supercell of 144 atoms whose images lie 10.2 Å apart. There, at one mean-value k-point, away from Γ, VASP relaxed eleven defect structures with PBEsol, and then, with r²SCAN+rVV10, the best at each charge that the defect held. A relaxation stops, often at its first step in the second functional, once it is predicted to gain under 4 meV more in the first or 8 meV in the second, and that gain is counted. One that runs out of steps may have up to 50 meV left. The size correction (after Kumagai and Oba) uses a static permittivity of 2.8 to 4.9 by axis. Of three sites it is on the one that is lowest at a charge of +1, by 0.19 and 0.57 eV in PBEsol. Its other charges were started only there, and on another site its levels may differ. Of the 22 sites that C has, only three were calculated.", "Aligned by the mean electrostatic potential, HSE06's valence-band top lies 0.22 eV below r²SCAN+rVV10's, and its conduction-band bottom 0.34 eV above r²SCAN+rVV10's, whose gap is 2.41 eV with the supercell's settings. Unless it is said below, a deep level stays put while those edges move, so its depth changes by that edge's shift.", "At a charge of +1, it has 1 H at 1.02 Å, where C had 1 H at 1.08 Å. At a charge of 0, with one unpaired electron and 57% of the atoms' spin on three C and one N, it has 1 H at 1.01 Å, where C had 1 H at 1.08 Å.", "By these energies the crystal can't form from H₂ at 1000 K and 1 bar (−0.71 eV for H), so, of the growths that its competing phases allow, the one that needs the least of that gas is taken, whether or not it is the best. These energies put the crystal 135 meV per atom above its competing phases of other formulas, so it is taken as level with them, which narrows the chemical potentials' range or fixes them.", "At a charge of +1 the defect can capture an electron from the conduction-band bottom, which frees 1.77 eV. The atoms then move, by 0.5 amu^½ Å in mass-weighted distance, and give 0.13 eV to phonons, so the emission peaks at 1.64 eV. By the forces that set off that motion, the phonons' mean energy is 162 meV, and so the Huang–Rhys factor is 0.8. That makes the band 0.35 eV wide at half its height in the cold, and 0.35 eV at 300 K. The two states' parabolas cross 5.0 eV up, which is the classical barrier to capture without light. Any error in HSE06's gap passes into these energies. Stiff modes rule the phonons' mean energy, so the Huang–Rhys factor is a lower bound. In our tests in GaN, this method's emission peaks were 0.15 to 0.9 eV too low.", "At a charge of −1 the extra electrons spread widely from each of the search's usual starting structures that settled in PBEsol, whose conduction band lies too low. So three distorted starting structures were relaxed again at a k-point where that band lies 0.07 eV higher. None gave a settled structure with those electrons localised in the gap. A DX centre isn't ruled out.", "These numbers aren't settled, and are only for information. With the Fermi level at the valence-band top, the formation energy came out at 5.09 eV at a charge of −1.", "No growth is in equilibrium with so unstable a crystal. Its own atoms' chemical potentials are on average 0.14 eV higher than those that are used, and one element's may be many times that, which would shift the formation energies, but not the levels.", "Only the nearest neighbours are listed, so longer bonds may be left out. HSE06 often makes so wide a gap too narrow, by a few tenths of an eV or, in the widest, by over 2 eV, so levels may lie further from one edge or both than is given, and one just inside the true gap may be missed. The edges' error also passes into the formation energies of charged states, and of those with a shallow or localised carrier."], "on_the_method": {"known_error": "Twenty donors' levels were 0.15 eV from measured ones on average, but the seven deeper than 0.1 eV were 0.4 off and the worst 1.4; formation energies were 0.5 eV off for Schottky and Frenkel pairs, nearly all in halides, and a like calculation of neutral oxygen vacancies was 0.8 eV off."}}, "run_times": {"this_property": ["Our DFT code, r²SCAN single point, 2 runs (72 atoms): 16 s (18 k-points) and 21 s (60 k-points) on 16 vCPUs.", "Our DFT code, r²SCAN single point with band energies, 4 runs (72 atoms): from 16 s (32 k-points, bands at 4 k-points) to 39 s (18 k-points, bands at 23 k-points) on 16 vCPUs, summing to 1.8 min.", "Our DFT code, HSE06 single point with band energies (72 atoms, 18 k-points, bands at 1 k-point): 5.2 min on 32 vCPUs (Intel Xeon).", "Our DFT code, r²SCAN DFPT Γ-point phonons, permittivity and Born charges with their ground state (72 atoms, 24 k-points, further k-points of its own for the field's response): 4.0 min on 16 vCPUs (AMD EPYC).", "pydefect, finite-size charge corrections, 12 runs: 2 to 3 s each on 4 vCPUs (AMD EPYC), summing to 32 s.", "Its runs, timed or not, include those on the perfect crystal, and any on an element, but not those behind its hull of competing phases."]}}